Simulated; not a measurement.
{"formula": "Na3AuO2", "space_group": "P4_2/mnm", "property": "lattice thermal conductivity", "of": {"temperature_K": 300}, "method": {"name": "the phonons' Boltzmann equation with three-phonon, four-phonon and isotope scattering, and wave-like tunnelling between branches, on forces from r²SCAN", "program": "The DFT code, phono3py 4.13 and FourPhonon 1.3, with our own scripts for the force constants", "known_error": "In our test of r²SCAN near 300 K on 44 crystals that are bonded in three dimensions, it lay typically 13% above single crystals' measured values and 50% above polycrystals', and one in ten was off by a factor of 2."}, "notes": ["The conductivity is a mean over directions, for the perfect lattice as it is at 0 K, whether or not that survives to this temperature.", "The force constants were fitted to the forces in 58 randomly displaced supercells, with Born charges found by perturbation theory with r²SCAN.", "The strongest bonds set the cubic forces' share, which says little of a loosely held atom.", "The carriers' medians are weighted by the heat that each mode carries, and that of the free path needn't be the product of the other two. These medians follow whichever modes still carry the heat, so more scattering can raise them.", "Branches are counted from the lowest at each wavevector.", "The phonons' mesh has 275 wavevectors, and a listed mode's share of the heat is that of all its equivalent wavevectors together. The modes nearest Γ also stand for the longer waves that the mesh misses, so their shares, and those of the lowest frequencies, depend on the mesh.", "Tunnelling between branches is in the conductivity, and is left out of the shares of the heat and of the medians.", "An element's sites are numbered in the order in which the structure lists them.", "Wavevectors q are in the reciprocal axes of the conventional cell.", "The values leave out spin–orbit coupling.", "The remaining notes are on the crystal's structure and ground state.", "In our tests on compounds of Rh, Ir, Pd, Pt or Au with oxygen or a halogen, the gap in r²SCAN was typically 30 to 50% narrower than HSE06's, which may itself be too wide."], "structure": {"cell": {"a": 9.655, "c": 4.566}, "sites": [["Na", "4f", 0.1561, 0.1561, 0], ["Na", "8i", 0.1507, 0.4857, 0], ["Au", "4g", 0.1672, 0.8328, 0], ["O", "8i", 0.0167, 0.6898, 0]], "relaxed_in": "r²SCAN", "starting_structure": "a calculated one from the Materials Project"}, "values": {"conductivity_W_per_m_K": 3.0, "conductivity_by_axis_W_per_m_K": {"a": 2.8, "b": 2.8, "c": 3.4}, "isotopically_pure_conductivity_W_per_m_K": 3.0, "conductivity_in_100_nm_grains_W_per_m_K": 2.2, "conductivity_by_axis_within_one_100_nm_grain_W_per_m_K": {"a": 2.0, "b": 2.0, "c": 2.6}, "frequency_below_which_heat_is_carried_in_100_nm_grains_cm-1": {"50%": 49, "90%": 240}, "percent_of_heat_by_the_lowest_three_branches_in_100_nm_grains": 50, "lattice_thermal_diffusivity_mm2_per_s": 1.5, "isochoric_heat_capacity_MJ_per_m3_K": 2.04, "heat_carriers": {"median_free_path_nm": 24, "median_speed_km_per_s": 1.8, "median_lifetime_ps": 10.0, "percent_of_heat_capacity_that_carries_half_the_heat": 1.3}, "frequency_below_which_heat_is_carried_cm-1": {"50%": 39, "90%": 203}, "percent_of_heat_by_frequency_cm-1": {"0 to 50": 63, "50 to 100": 12, "100 to 150": 7, "150 to 200": 7, "200 to 250": 5, "250 to 300": 3, "over 300": 3}, "percent_of_heat_by_branch": {"1": 27, "2": 19, "3": 17, "4": 5, "5": 2, "6": 1, "7 to 72": 30}, "modes_that_carry_the_most_heat": [{"branch": 1, "at": "q = (1/5, 0, 0)", "equivalent_wavevectors": 4, "frequency_cm-1": 10, "speed_km_per_s": 1.5, "lifetime_ps": 230, "percent_of_heat": 5.5}, {"branch": 3, "at": "q = (1/5, 0, 0)", "equivalent_wavevectors": 4, "frequency_cm-1": 27, "speed_km_per_s": 3.7, "lifetime_ps": 29, "percent_of_heat": 4.0}, {"branch": 3, "at": "q = (1/5, 0, 1/11)", "equivalent_wavevectors": 8, "frequency_cm-1": 33, "speed_km_per_s": 3.2, "lifetime_ps": 21, "percent_of_heat": 3.6}, {"branch": 1, "at": "q = (1/5, 1/5, 1/11)", "equivalent_wavevectors": 8, "frequency_cm-1": 18, "speed_km_per_s": 1.7, "lifetime_ps": 59, "percent_of_heat": 2.5}, {"branch": 1, "at": "q = (0, 0, 1/11)", "equivalent_wavevectors": 2, "frequency_cm-1": 10, "speed_km_per_s": 1.6, "lifetime_ps": 200, "percent_of_heat": 2.4}, {"branch": 2, "at": "q = (0, 0, 1/11)", "equivalent_wavevectors": 2, "frequency_cm-1": 10, "speed_km_per_s": 1.6, "lifetime_ps": 200, "percent_of_heat": 2.4}, {"branch": 1, "at": "q = (1/5, 1/5, 0)", "equivalent_wavevectors": 4, "frequency_cm-1": 14, "speed_km_per_s": 1.4, "lifetime_ps": 110, "percent_of_heat": 1.9}, {"branch": 2, "at": "q = (2/5, 1/5, 1/11)", "equivalent_wavevectors": 16, "frequency_cm-1": 36, "speed_km_per_s": 2.6, "lifetime_ps": 10, "percent_of_heat": 1.8}], "heat_capacity_weighted_anharmonic_linewidth_percent_of_frequency": 3.2, "cubic_forces_at_classical_thermal_displacements_percent_of_harmonic": 25, "four_phonon_percent_of_heat_carrying_phonons_scattering": 11, "tunnelling_percent_of_conductivity": 11}, "ground_state": {"method": "r²SCAN", "program": "dft", "energy_above_hull_meV_per_atom": 0, "magnetic_order": "none"}, "notes_on_the_results": {"notes": ["The conductivity would be 14% higher without four-phonon scattering, and 1% lower in the relaxation-time approximation.", "Our own correction for the longest sound waves, which phono3py's mesh samples poorly, gives 11% of the conductivity.", "The grains' walls are taken to scatter every phonon. The conductivity in grains includes 0.32 W/(m K) of tunnelling, which was calculated again with the walls' scattering added to the modes' widths. The values by axis within one grain include tunnelling.", "Tunnelling isn't calculated again for the mean values without four-phonon scattering and with one isotope of each element, but is held at 0.32 W/(m K).", "By the fitted force constants, the lowest optical mode at Γ is 58 cm⁻¹, moving the atoms mostly along c, with 93% of its kinetic energy on Au; and the lowest mode of the waves that double the cell, at X, is 28 cm⁻¹, moving the atoms mostly along c, with 61% of its kinetic energy on Au, 25% on Na (18% on Na2) and 13% on O. Under 40 cm⁻¹ the fit can be off by tens of cm⁻¹, and can hide a weak instability. A mode can be low because its atoms are heavy, so these shares needn't show which atom is held most loosely.", "A separate calculation of its harmonic spectrum, by frozen waves, found no imaginary mode at its own wavevectors."]}, "run_times": {"this_property": ["Drawing of randomly displaced supercells: 2 s on 4 vCPUs (AMD EPYC).", "r²SCAN single point, 62 runs: from 9 s (72 atoms, 3 k-points) to 29 s (120 atoms, 4 k-points) on 16 vCPUs (AMD EPYC), summing to 18 min.", "r²SCAN DFPT permittivity and Born charges with their ground state (24 atoms, 32 k-points, further k-points of its own for the field's response): 36 s on 16 vCPUs (AMD EPYC).", "phono3py and FourPhonon, phonon Boltzmann transport with three-phonon scattering and randomly sampled four-phonon processes, after a fit of force constants to given forces (24 atoms, 275 three-phonon q-points): 3.9 min on 16 vCPUs (AMD EPYC).", "Together these used 6.0 vCPU-hours."]}}